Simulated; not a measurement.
{"formula": "Sr14Fe14O39", "space_group": "P1", "property": "relaxed structure and formation energy", "method": {"name": "r²SCAN+U (U = 2.5 eV on Fe)", "program": "dft", "known_error": "On oxides and halides with a U in our tests, it missed measured formation enthalpies by 0.03 eV per atom and volumes by 1% on average. Its competing phases and elements may have used any of our builds. Put on one zero, their energies agreed within 0.13 meV per atom in nine of ten, but about one magnetic run in fifty ended in another state."}, "notes": ["The hull is built from a list of measured and predicted phases of these elements, in the same method. Most of those were relaxed by a learned potential and then loosely by DFT, which in a few left the potential's cell as it was.", "The energies of the metals with a U, and of O₂, F₂ and Cl₂, each have a shift that is fitted to measured formation enthalpies.", "A label such as Sr1 counts that element's sites, in the structure's order.", "The formation energy is relative to fcc Sr (ferromagnetic in r²SCAN, unlike the real metal; the moments lower that metal by about 8 meV per Sr atom), Fe's fitted energy and O₂'s fitted energy.", "Our list of phases has no other structure of this formula, so none was compared.", "The relaxed crystal is itself among the listed phases, one from the Materials Project.", "In our tests on oxides, the gap in r²SCAN with a U missed measured ones by 0.5 eV on average, and was about as often too wide as too narrow.", "r²SCAN+U can choose the wrong magnetic order, or give one to a crystal that really has none."], "caution": "Some of these results are doubtful; see the notes after them.", "structure": {"cell": {"a": 5.491, "b": 12.242, "c": 13.429, "alpha": 68.71, "beta": 90.4, "gamma": 77.2}, "sites": [["Sr", "1a", 0, 0, 0], ["Sr", "1a", 0.0091, 0.0119, 0.4952], ["Sr", "1a", 0.1455, 0.7279, 0.9184], ["Sr", "1a", 0.1544, 0.7141, 0.4182], ["Sr", "1a", 0.2867, 0.4343, 0.348], ["Sr", "1a", 0.2896, 0.4326, 0.8412], ["Sr", "1a", 0.418, 0.1529, 0.2799], ["Sr", "1a", 0.4294, 0.1493, 0.7761], ["Sr", "1a", 0.5656, 0.8612, 0.2003], ["Sr", "1a", 0.5742, 0.8639, 0.7045], ["Sr", "1a", 0.7075, 0.5787, 0.1371], ["Sr", "1a", 0.7185, 0.5753, 0.6301], ["Sr", "1a", 0.8593, 0.2993, 0.5537], ["Sr", "1a", 0.8475, 0.2844, 0.0662], ["Fe", "1a", 0.0079, 0.9972, 0.7388], ["Fe", "1a", 0.0118, 0.0113, 0.237], ["Fe", "1a", 0.1401, 0.7182, 0.6675], ["Fe", "1a", 0.138, 0.7186, 0.1684], ["Fe", "1a", 0.2896, 0.4362, 0.5949], ["Fe", "1a", 0.3031, 0.427, 0.1019], ["Fe", "1a", 0.422, 0.1481, 0.0254], ["Fe", "1a", 0.4372, 0.1533, 0.5266], ["Fe", "1a", 0.5595, 0.8577, 0.4619], ["Fe", "1a", 0.5764, 0.8663, 0.9556], ["Fe", "1a", 0.6904, 0.5837, 0.877], ["Fe", "1a", 0.7188, 0.5781, 0.3808], ["Fe", "1a", 0.8529, 0.3003, 0.8177], ["Fe", "1a", 0.855, 0.2915, 0.3145], ["O", "1a", 0.0573, 0.8684, 0.2156], ["O", "1a", 0.0636, 0.3624, 0.1894], ["O", "1a", 0.0588, 0.8605, 0.701], ["O", "1a", 0.0505, 0.346, 0.7097], ["O", "1a", 0.1322, 0.2025, 0.9075], ["O", "1a", 0.1572, 0.2211, 0.4155], ["O", "1a", 0.1857, 0.5716, 0.1182], ["O", "1a", 0.2007, 0.5672, 0.638], ["O", "1a", 0.207, 0.0806, 0.6397], ["O", "1a", 0.2058, 0.0875, 0.1313], ["O", "1a", 0.2858, 0.9392, 0.8427], ["O", "1a", 0.2874, 0.9387, 0.351], ["O", "1a", 0.3303, 0.31, 0.041], ["O", "1a", 0.3683, 0.779, 0.5674], ["O", "1a", 0.3447, 0.7894, 0.0642], ["O", "1a", 0.3587, 0.299, 0.5627], ["O", "1a", 0.4093, 0.6425, 0.7785], ["O", "1a", 0.424, 0.6487, 0.2685], ["O", "1a", 0.5127, 0.5085, 0.9936], ["O", "1a", 0.5083, 0.5161, 0.4901], ["O", "1a", 0.5014, 0.0021, 0.9959], ["O", "1a", 0.5221, -0.0009, 0.4927], ["O", "1a", 0.5726, 0.354, 0.2084], ["O", "1a", 0.5731, 0.36, 0.7129], ["O", "1a", 0.6576, 0.2185, 0.4256], ["O", "1a", 0.6553, 0.7404, 0.4034], ["O", "1a", 0.656, 0.215, 0.9148], ["O", "1a", 0.6663, 0.7142, 0.9218], ["O", "1a", 0.706, 0.0731, 0.1486], ["O", "1a", 0.7258, 0.0888, 0.6461], ["O", "1a", 0.7911, 0.4373, 0.345], ["O", "1a", 0.8036, 0.9479, 0.8493], ["O", "1a", 0.8218, 0.432, 0.869], ["O", "1a", 0.8649, 0.7968, 0.5452], ["O", "1a", 0.8604, 0.7903, 0.0672], ["O", "1a", 0.9152, 0.1309, 0.2889], ["O", "1a", 0.9435, 0.6479, 0.2729], ["O", "1a", 0.9115, 0.646, 0.7801], ["O", "1a", 1.0071, 0.5084, 0.4918]], "relaxed_in": "r²SCAN+U (U = 2.5 eV on Fe)", "before_relaxation": {"source": "a calculated one from the Materials Project", "space_group": "P1", "cell": {"a": 5.573, "b": 12.402, "c": 13.586, "alpha": 68.62, "beta": 90, "gamma": 77.09}, "sites": [["Sr", "1a", 0, 0, 0], ["Sr", "1a", 0.0014, 0.0132, 0.4957], ["Sr", "1a", 0.1413, 0.7303, 0.9212], ["Sr", "1a", 0.1505, 0.7108, 0.4213], ["Sr", "1a", 0.2831, 0.4361, 0.3501], ["Sr", "1a", 0.2905, 0.4325, 0.8423], ["Sr", "1a", 0.4172, 0.156, 0.2778], ["Sr", "1a", 0.4283, 0.1489, 0.7764], ["Sr", "1a", 0.5658, 0.8602, 0.2016], ["Sr", "1a", 0.571, 0.8654, 0.7053], ["Sr", "1a", 0.7046, 0.5817, 0.1405], ["Sr", "1a", 0.7139, 0.5768, 0.6296], ["Sr", "1a", 0.8525, 0.3013, 0.5523], ["Sr", "1a", 0.8534, 0.2839, 0.0662], ["Fe", "1a", 0.0043, 0.9969, 0.7386], ["Fe", "1a", 0.0165, 0.0119, 0.2353], ["Fe", "1a", 0.13, 0.7167, 0.6698], ["Fe", "1a", 0.1366, 0.72, 0.1706], ["Fe", "1a", 0.2849, 0.4326, 0.5986], ["Fe", "1a", 0.3073, 0.4294, 0.1048], ["Fe", "1a", 0.4297, 0.1501, 0.0239], ["Fe", "1a", 0.4311, 0.1519, 0.5274], ["Fe", "1a", 0.5485, 0.8578, 0.4647], ["Fe", "1a", 0.5711, 0.8662, 0.9566], ["Fe", "1a", 0.6834, 0.5873, 0.8764], ["Fe", "1a", 0.7145, 0.58, 0.3831], ["Fe", "1a", 0.8545, 0.3029, 0.817], ["Fe", "1a", 0.8589, 0.291, 0.3141], ["O", "1a", 0.0471, 0.8644, 0.2187], ["O", "1a", 0.0596, 0.3637, 0.1923], ["O", "1a", 0.0612, 0.8608, 0.7036], ["O", "1a", 0.0655, 0.3506, 0.7065], ["O", "1a", 0.1391, 0.2094, 0.9093], ["O", "1a", 0.1444, 0.2215, 0.4164], ["O", "1a", 0.1877, 0.5767, 0.1219], ["O", "1a", 0.2055, 0.5701, 0.6395], ["O", "1a", 0.2064, 0.0832, 0.6382], ["O", "1a", 0.2105, 0.0854, 0.1292], ["O", "1a", 0.2732, 0.944, 0.8462], ["O", "1a", 0.285, 0.9386, 0.3483], ["O", "1a", 0.3328, 0.3067, 0.0457], ["O", "1a", 0.3481, 0.7859, 0.5655], ["O", "1a", 0.3494, 0.7938, 0.065], ["O", "1a", 0.3569, 0.2957, 0.5599], ["O", "1a", 0.4162, 0.6499, 0.7743], ["O", "1a", 0.4227, 0.6477, 0.275], ["O", "1a", 0.499, 0.5091, 0.9927], ["O", "1a", 0.5015, 0.5124, 0.4929], ["O", "1a", 0.5026, 0.0048, 0.9939], ["O", "1a", 0.5172, 0.0057, 0.489], ["O", "1a", 0.577, 0.3565, 0.2091], ["O", "1a", 0.5831, 0.3543, 0.7115], ["O", "1a", 0.6458, 0.2204, 0.4227], ["O", "1a", 0.656, 0.7345, 0.4092], ["O", "1a", 0.6572, 0.2124, 0.916], ["O", "1a", 0.6591, 0.7184, 0.9236], ["O", "1a", 0.7048, 0.0766, 0.1455], ["O", "1a", 0.7206, 0.0867, 0.642], ["O", "1a", 0.7869, 0.4361, 0.3473], ["O", "1a", 0.788, 0.9492, 0.8474], ["O", "1a", 0.8118, 0.4339, 0.8651], ["O", "1a", 0.8564, 0.794, 0.5565], ["O", "1a", 0.8569, 0.7944, 0.0645], ["O", "1a", 0.9152, 0.1355, 0.288], ["O", "1a", 0.9273, 0.6476, 0.2749], ["O", "1a", 0.933, 0.6441, 0.7861], ["O", "1a", 0.9983, 0.5091, 0.4908]]}}, "values": {"formation_energy_eV_per_atom": -2.297, "energy_above_hull_meV_per_atom": 18, "band_gap_eV": 0.18, "density_g_per_cm3": 5.35, "volume_Å3_per_atom": 12.19, "magnetic_order": "antiferromagnetic", "kind_of_order_is_decided_in_this_method": true, "net_moment_μB_per_formula_unit": 0.0, "dimensions_of_bonding": 3, "is_polar": true, "nearest_neighbours_Å": {"Fe–O": 1.82, "Sr–O": 2.53}, "neighbours": {"Sr1, Sr2, Sr3, Sr4, Sr6, Sr7, Sr9, Sr11, Sr13 and Sr14": "11 O at 2.53 to 3.05 Å", "Sr5, Sr10 and Sr12": "12 O at 2.59 to 3.02 Å [SrO₁₂ cuboctahedron]", "Sr8": "10 O at 2.57 to 2.81 Å", "Fe1, Fe2, Fe6, Fe9, Fe11 and Fe13": "5 O at 1.82 to 1.98 Å [FeO₅ square pyramid]", "Fe3, Fe4 and Fe5": "6 O at 1.84 to 2.18 Å [FeO₆ octahedron, uneven bonds, angles 86 to 95°]", "Fe7, Fe8, Fe10, Fe12 and Fe14": "6 O at 1.89 to 2.07 Å [FeO₆ octahedron, angles 85 to 95°]", "O1, O4, O7 and O36": "2 Fe (1 at 1.82 to 1.84 and 1 at 2.07 to 2.18 Å) (164 to 171° apart) and 4 Sr at 2.60 to 2.91 Å", "O2, O3, O6, O8, O9, O10, O11, O12, O13, O14, O15, O16, O17, O18, O19, O20, O21, O22, O23, O24, O25, O26, O27, O28, O29, O30, O31, O32, O34, O35, O37, O38 and O39": "2 Fe at 1.84 to 2.07 Å (160 to 179° apart) and 4 Sr at 2.53 to 3.05 Å", "O5": "2 Fe at 1.83 and 2.05 Å (158° apart) and 4 Sr (2 at 2.57 to 2.61 and 2 at 2.96 to 2.98 Å)", "O33": "2 Fe at 1.88 and 1.95 Å (158° apart) and 4 Sr (2 at 2.59 to 2.60 and 2 at 2.94 to 3.02 Å)"}, "shortest_distances_of_other_pairs_Å": {"Sr–Fe": 3.21, "Sr–Sr": 3.74, "Fe–Fe": 3.75}, "lowest_mixture_of_other_formulas": [{"formula": "Sr4Fe4O11", "space_group": "Cmmm", "share_of_atoms": 0.851, "formation_energy_eV_per_atom": -2.33, "structure_is_from": "the Materials Project"}, {"formula": "SrFeO3", "space_group": "Pm-3m", "share_of_atoms": 0.149, "formation_energy_eV_per_atom": -2.236, "structure_is_from": "the Materials Project"}], "energy_above_that_mixture_meV_per_atom": 18}, "notes_on_the_results": {"notes": ["DFT reaches this structure both by itself and after a learned potential has taken the relaxation's first steps. No distortion of lower symmetry was looked for, except any that an order of spins or orbitals brings, so the crystal may be unstable against one.", "Through its 10 to 12 O, each Sr shares faces with 6 Sr and 4 to 8 Fe, edges with 0 to 4 Fe, and corners with 10 to 12 Sr. Through its 5 to 6 O, each Fe shares faces with 4 to 8 Sr, edges with 0 to 4 Sr, and corners with 5 to 6 Fe (Fe–O–Fe 158 to 179°).", "Occupations of the d shells' natural orbitals, out of 1 for each spin, with U = 2.5 eV on Fe: Fe1, majority 0.99 × 3, 0.98, 0.74 and minority 0.36, 0.32, 0.18 × 2, 0.17; Fe2, majority 1.00 × 2, 0.99, 0.98, 0.75 and minority 0.35, 0.31, 0.19, 0.18, 0.15; Fe3, majority 1.00 × 3, 0.94, 0.93 and minority 0.29 × 2, 0.13 × 2, 0.12; Fe4, majority 1.00 × 2, 0.99, 0.96, 0.75 and minority 0.37, 0.25, 0.18, 0.17, 0.16. Other sites are left out.", "The electrons with a U may settle in several states, and this is the lowest that a search found in this cell.", "Whether the band gap is direct is left open, since the calculated cell, of 134 atoms, is nearly 28 copies of a smaller one, whose bands it folds together."]}, "run_times": {"relaxation_and_ground_state": ["The learned potential PET-OMat, first guess at the structure, which DFT may not use (67 atoms): 18 s on 4 vCPUs (AMD EPYC).", "r²SCAN+U single point, 4 runs (67 atoms, 16 k-points, spin-polarised): 2.1 to 7.6 min each on 4 vCPUs (Intel Xeon), summing to 17 min.", "r²SCAN+U single point (67 atoms, 16 k-points, spin-polarised): 5 s on one H100 GPU.", "r²SCAN+U single point, 84 runs: from 66 s (134 atoms, 6 k-points, spin-polarised, light settings) to 17 min (67 atoms, 120 k-points, spin-polarised) on 16 vCPUs, summing to 6.0 h.", "r²SCAN+U search for the lowest filling of the orbitals, 3 runs (spin-polarised, light settings): from 93 s (134 atoms, 2 k-points) to 1.9 min (67 atoms, 4 k-points) on 16 vCPUs, summing to 5.2 min.", "r²SCAN+U relaxation, 11 runs (spin-polarised): from 2.5 min (67 atoms, 24 k-points, 5 steps) to 52 min (134 atoms, 30 k-points, 16 steps) on 16 vCPUs, summing to 2.9 h.", "r²SCAN+U relaxation (134 atoms, 36 k-points, spin-polarised, 10 steps): 18 min on 32 vCPUs (Intel Xeon).", "r²SCAN+U single point with band energies, 3 runs (134 atoms, 36 k-points, spin-polarised): from 15 min (bands at 70 k-points) to 23 min (bands at 15 k-points) on 16 vCPUs, summing to 54 min.", "Together these used 169 vCPU-hours and 5 s of an H100."]}}